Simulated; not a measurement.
{"formula": "ZnGeO3", "space_group": "R3c", "property": "core-level shift in X-ray photoemission", "of": {"line": "O 1s", "reference": "IrO₂, in space group 136"}, "method": {"name": "r²SCAN without spin–orbit coupling, with a core electron taken out of one atom in a supercell of 80 atoms, and the valence electrons relaxed (ΔSCF). Our own script subtracts the reference crystal's result", "program": "VASP 6.6.1, with our DFT code and pydefect 0.10.1 for a charged supercell's images", "known_error": "In our tests on 16 lines of oxides with a gap, 11 shifts were 0.4 to 1.5 eV above the measured ones, by 1.1 on average, and the others, which were Ti's and those of the narrow-gap Bi₂O₂Se, were up to 0.8 below them."}, "notes": ["The hole leaves the supercell charged. The screening part includes a correction of +0.53 eV for its periodic images, with the electrons' permittivity of 4.2 to 4.3 that our DFT code gives in r²SCAN.", "Counted from the valence band's top, as the known error's measurements of such crystals are too, a shift tells as much of that top as of the atom's charge. Counted from the Fermi level, as most spectra are, the line would lie higher by up to that top's real distance from the conduction band. The top is r²SCAN's, whose error differs between kinds of state, so a small shift between two crystals with unlike tops may be the functional's.", "A positive shift is a higher binding energy than the reference's. The initial-state part is from the level's depth in the ground state, and the screening part is positive where the hole is screened less well than in the reference. Satellites, vibrations and surfaces are left out.", "The level's depth is from the crystal's own cell, and the screening part from two runs of the supercell with the same settings, with the hole and without. There the hole's atom is a species of its own, and the others may have softer PAW files.", "The reference was calculated at its measured structure.", "The remaining notes are on the crystal's structure and ground state.", "The gap of an oxide of Zn, Cd, In or tetravalent Sn in r²SCAN is often half the real one."], "values": {"binding_energy_from_the_valence_band_top_eV": 528.82, "binding_energy_shift_eV": -1.18, "initial_state_part_eV": -2.85, "screening_part_eV": 1.68, "counted_from": "the valence band's top", "reference_counted_from": "the Fermi level"}, "structure": {"cell": {"a": 5.016, "c": 13.051}, "sites": [["Zn", "6a", 0, 0, 0], ["Ge", "6a", 0, 0, 0.2238], ["O", "18b", 0.0542, 0.345, 0.2967]], "relaxed_in": "r²SCAN", "starting_structure": "a calculated one from the Open Quantum Materials Database"}, "ground_state": {"method": "r²SCAN", "program": "our DFT code", "energy_above_hull_meV_per_atom": 81, "magnetic_order": "none"}, "notes_on_the_results": {"notes": ["The remaining notes are on the crystal's structure and ground state.", "Another structure of this formula, one from the Materials Project in space group R-3, lies 65 meV per atom below the crystal."]}, "run_times": {"this_property": ["Our DFT code, r²SCAN DFPT permittivity and Born charges with their ground state (10 atoms, 6×6×6 k-mesh, 6×6×6 k-mesh for the density and further k-points of its own for the field's response): 6 s on 16 vCPUs (AMD EPYC).", "pydefect, image-charge correction: 2 s on 4 vCPUs (AMD EPYC).", "Its runs, timed or not, include those on its reference."]}}